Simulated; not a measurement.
{"formula": "C10H9CuN3O6PV", "space_group": "P-1", "property": "magnetic ordering temperature, exchange couplings and magnons", "method": {"name": "r²SCAN+rVV10 fit to collinear orders' energies, with a classical Monte Carlo", "program": "The DFT code and UppASD 6.0.2", "known_error": "Our tests had too few crystals with such spins to give its error."}, "notes": ["These values belong to the calculated collinear order, which may well not be the real one, and another order would have others.", "The couplings are from the energies of collinear orders, with the relaxed crystal held. 16 runs were made, in cells of up to 124 atoms. The k-meshes have 8 to 18 points.", "This fit gave KCuF₃ five times its measured temperature, so with spins on Cu its temperatures may be far too high.", "The model leaves out anisotropy, which can hold a collinear order against a small gain.", "The Curie–Weiss temperature is much rougher than an ordering temperature, and can have the wrong sign where couplings compete.", "A coupling's neighbours are the number of such pairs that an atom of its first site has, on average.", "With the same couplings, quantum spins S would have mean-field and Curie–Weiss temperatures (S + 1)/S times as large as these classical ones.", "The remaining notes are on the crystal's structure and ground state.", "r²SCAN binds monovalent Cu in oxides too weakly against divalent Cu and the metal, by about 0.1 eV for each Cu atom in our test against measurement. So it makes Cu₂O unstable against CuO and Cu, though the real one is stable.", "Without a U, the gap in r²SCAN+rVV10 of a compound with moments on an open d shell can be several times too narrow.", "r²SCAN+rVV10 can choose the wrong magnetic order, or give one to a crystal that really has none."], "caution": "Some of these results are doubtful; see the notes after them.", "structure": {"cell": {"a": 7.258, "b": 9.206, "c": 10.339, "alpha": 110.41, "beta": 107.27, "gamma": 86.62}, "sites": [["Cu", "2i", 0.1984, 0.5156, 0.2564], ["V", "2i", 0.4084, 0.6908, 0.1032], ["C", "2i", -0.0164, 0.7831, 0.8079], ["C", "2i", 0.0323, 0.0722, 0.3459], ["C", "2i", 0.0267, 0.918, 0.7918], ["C", "2i", 0.1299, 0.198, 0.461], ["C", "2i", 0.1709, 0.3315, 0.4362], ["C", "2i", 0.3247, 0.798, 0.4815], ["C", "2i", 0.3214, 0.6007, 0.5717], ["C", "2i", 0.4198, 0.9008, 0.6155], ["C", "2i", 0.4196, 0.6997, 0.7119], ["C", "2i", 0.4706, 0.8494, 0.7331], ["P", "2i", 0.1864, 0.3768, 0.9188], ["O", "2i", 0.0222, 0.3266, 0.7823], ["O", "2i", 0.1397, 0.3875, 0.0546], ["O", "2i", 0.3546, 0.2593, 0.9023], ["O", "2i", 0.2813, 0.5368, 0.9368], ["O", "2i", 0.2862, 0.8431, 0.1269], ["O", "2i", 0.4254, 0.62, 0.2335], ["N", "2i", 0.1162, 0.3404, 0.3034], ["N", "2i", 0.2796, 0.6491, 0.4587], ["N", "2i", 0.2719, 0.4527, 0.5548], ["H", "2i", 0.0006, 0.9666, 0.3609], ["H", "2i", 0.026, 0.7699, 0.9123], ["H", "2i", 0.1053, 0.0135, 0.8852], ["H", "2i", 0.2821, 0.8301, 0.3859], ["H", "2i", 0.1724, 0.1991, 0.5711], ["H", "2i", 0.3323, 0.4249, 0.645], ["H", "2i", 0.4558, 1.0183, 0.6281], ["H", "2i", 0.4514, 0.0728, 0.1605], ["H", "2i", 0.4528, 0.6552, 0.7999]], "relaxed_in": "r²SCAN+rVV10", "starting_structure": "a measured one from the Crystallography Open Database"}, "values": {"curie_temperature_K": null, "mean_field_temperature_K": null, "curie_weiss_temperature_K": 0.67, "model_keeps_the_order": false, "magnon_bandwidth_meV": null, "mean_spins_with_what_they_induce_μB": {"Cu": 1.0}, "chief_couplings": [{"pair": "Cu–Cu", "distance_Å": 5.14, "neighbours": 1, "J_meV": 0.2}, {"pair": "Cu–Cu", "distance_Å": 5.69, "neighbours": 1, "J_meV": 0.03}, {"pair": "Cu–Cu", "distance_Å": 7.26, "neighbours": 2, "J_meV": 0.01}, {"pair": "Cu–Cu", "distance_Å": 7.74, "neighbours": 1, "J_meV": -0.05}, {"pair": "Cu–Cu", "distance_Å": 9.18, "neighbours": 1, "J_meV": -0.02}]}, "ground_state": {"method": "r²SCAN+rVV10", "program": "dft", "energy_above_hull_meV_per_atom": 196, "magnetic_order": "ferromagnetic", "kind_of_order_is_decided_in_this_method": false}, "notes_on_the_results": {"notes": ["They are fitted to E = −Σ J e·e over pairs of unit vectors, so a positive J favours parallel spins. There are 7 couplings, out to 9.2 Å, which take in those of longer bonds. Of the couplings, 2 are too small to tell from none, and taken as none. The fit misses the energies by 0.01 meV per spin, where those energies span 0.25 meV per spin.", "All of one atom's couplings add up to: Cu +0.17 meV.", "Cooled in UppASD, the model ends in another collinear order, 0.05 meV per spin below this order. That gain is 37.1% of the cooled state's energy. In that state the Cu–Cu pairs at 7.74 Å that are parallel in this order have a mean cosine of −1.00, and the Cu–Cu pairs at 9.18 Å that are parallel in this order have a mean cosine of −1.00.", "In a classical Monte Carlo (UppASD) the cooled state orders at 0.39 K, against 1.1 K in mean field. Since that state isn't the collinear order that was calculated, neither of its temperatures is given as a value.", "The remaining notes are on the crystal's structure and ground state.", "The crystal's relaxation moved far from the starting structure.", "Its volume ends 8% smaller and its cell's b ends 7% shorter than in the measured structure from which it began. The calculation leaves out thermal and zero-point expansion.", "The magnetic order is undecided, since the lowest states are too close to rank with confidence.", "The gap depends on the order: in r²SCAN+rVV10 and on the same k-points, another state, with opposed spins and no net moment, has a gap that is 0.06 eV wider."]}, "run_times": {"this_property": ["r²SCAN+rVV10 single point, 16 runs (spin-polarised): from 18 s (62 atoms, 18 k-points) to 64 s (124 atoms, 12 k-points) on 16 vCPUs (AMD EPYC), summing to 11 min.", "UppASD, classical Heisenberg Monte Carlo temperature scan with the model's ground state (2 spins and 6 couplings per cell, supercells of some thousands of spins): 32 s on 16 vCPUs (AMD EPYC).", "Together these used 3.0 vCPU-hours."]}}